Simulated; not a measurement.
{"formula": "Cd4BeSe5", "space_group": "I-4", "property": "point defect", "of": {"defect": "Al on Be's site"}, "method": {"name": "r²SCAN+rVV10 supercell at one k-point, searched from several starting structures in PBEsol, corrected for its size, and set against HSE06's band edges", "program": "VASP 6.6.1, with our DFT code for the band edges and the permittivity, and pydefect 0.10.1 for the correction"}, "notes": ["Charges from +1 to −1 were calculated, in a supercell of 50 atoms whose images lie 11.0 Å apart. There, at one mean-value k-point, away from Γ, VASP relaxed eight defect structures with PBEsol, and then, with r²SCAN+rVV10, the best at each charge that the defect held. A relaxation stops, often at its first step in the second functional, once it is predicted to gain under 4 meV more in the first or 8 meV in the second, and that gain is counted. One that runs out of steps may have up to 50 meV left. The size correction (after Kumagai and Oba) uses a static permittivity of 9.7 to 9.8 by axis.", "Only the nearest neighbours are listed, so longer bonds may be left out.", "The remaining notes are on the crystal's structure and ground state.", "The gap in r²SCAN+rVV10 is typically 20 to 30% too narrow, by our tests."], "caution": "Some of these results are doubtful; see the notes after them.", "structure": {"cell": {"a": 9.291, "c": 5.929}, "sites": [["Cd", "8g", 0.1036, 0.2903, 0.4995], ["Be", "2a", 0, 0, 0], ["Se", "2c", 0, 0.5, 0.25], ["Se", "8g", 0.085, 0.8198, 0.7844]], "relaxed_in": "r²SCAN+rVV10", "starting_structure": "a calculated one, made by putting other elements into a structure from the Materials Project or the Crystallography Open Database and relaxing it with the learned potential PET-OMat"}, "values": {"host_band_gap_eV": 1.97, "stable_charges": [1, 0], "transition_levels": [{"charges": "+1/0", "above_valence_band_eV": 1.95, "below_conduction_band_eV": 0.02, "kind": "shallow donor"}], "formation_energy_with_fermi_level_at_valence_band_top_eV": {"+1": -1.63, "0": 0.32}, "formation_energy_with_fermi_level_in_mid_gap_eV": -0.64, "growth_for_these_energies": {"favours_the_defect": "most", "chemical_potentials_from_elements_at_0_K_eV": {"Al": -0.44, "Be": -0.43}, "in_equilibrium_with": ["the phases into which the crystal would decompose, in its place", "elemental Cd", "solid BeSe from the Materials Project", "solid CdSe from the Materials Project", "solid CdAl₂Se₄ from the Materials Project"]}}, "ground_state": {"method": "r²SCAN+rVV10", "program": "our DFT code", "energy_above_hull_meV_per_atom": 15, "magnetic_order": "none"}, "notes_on_the_results": {"notes": ["Aligned by the mean electrostatic potential, HSE06's valence-band top lies 0.28 eV below r²SCAN+rVV10's, and its conduction-band bottom 0.22 eV above r²SCAN+rVV10's, whose gap is 1.47 eV with the supercell's settings. Unless it is said below, a deep level stays put while those edges move, so its depth changes by that edge's shift.", "The level (+1/0) is shallow: no deeper state of its electron was found by a search that began in PBEsol, and a hydrogen-like model with a calculated band mass of 0.14 free-electron masses binds it by roughly 0.02 eV.", "At a charge of +1, it has 4 Se at 2.40 Å, where Be had 4 Se at 2.25 Å.", "These energies put the crystal 15 meV per atom above its competing phases of other formulas, which is within the functional's error, so it is taken as level with them, which narrows the chemical potentials' range or fixes them.", "At a charge of −1 the extra electrons spread widely from each of the search's usual starting structures that settled in PBEsol, whose conduction band lies too low. So two distorted starting structures were relaxed again at a k-point where that band lies 0.74 eV higher. The lowest structure that kept those electrons localised was relaxed in r²SCAN+rVV10 at the usual k-point, and kept them there too.", "With the Fermi level at the valence-band top, the formation energy is 4.01 eV at a charge of −1. By these runs that charge is never stable, and in a larger cell the defect may not keep it.", "With the Fermi level less than 1.63 eV above the valence-band top its energy is below zero, so it would form until it had pushed the Fermi level back."], "on_the_method": {"known_error": "Twenty donors' levels were 0.15 eV from measured ones on average, but the seven deeper than 0.1 eV were 0.4 off and the worst 1.4; formation energies were 0.5 eV off for Schottky and Frenkel pairs, nearly all in halides, and a like calculation of neutral oxygen vacancies was 0.8 eV off."}}, "run_times": {"this_property": ["Our DFT code, r²SCAN single point, 2 runs (10 atoms): 8 s (32 k-points) and 23 s (160 k-points) on 4 vCPUs (AMD EPYC).", "Our DFT code, r²SCAN single point with band energies, 2 runs (10 atoms, 32 k-points): 9 s (bands at 3 k-points) and 19 s (bands at 42 k-points) on 4 vCPUs (AMD EPYC).", "Our DFT code, HSE06 single point (10 atoms, 45 k-points): 55 s on 16 vCPUs (AMD EPYC).", "Our DFT code, r²SCAN single point with band energies (10 atoms, 5×5×5 k-mesh, bands at 4 k-points): 18 s on 4 vCPUs (AMD EPYC).", "Our DFT code, r²SCAN DFPT Γ-point phonons, permittivity and Born charges with their ground state (10 atoms, 81 k-points, 192-point k-mesh for the density and further k-points of its own for the field's response): 1.8 min on 16 vCPUs (AMD EPYC).", "pydefect, finite-size charge corrections, 8 runs: 2 to 3 s each on 4 vCPUs (AMD EPYC), summing to 20 s.", "Its runs, timed or not, include those on the perfect crystal, and any on an element, but not those behind its hull of competing phases."]}}